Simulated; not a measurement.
{"formula": "Zr4AsP2", "space_group": "Cmcm", "property": "Bader charges", "method": {"name": "r²SCAN, with Bader's analysis of the density", "program": "our DFT code", "known_error": "In our tests on over 100 crystals, our DFT code's and VASP's mean charges of an element differed by 0.01 e in the median, and by about 0.3 e at most, in perchlorates, where our DFT code's match a calculation with all the electrons."}, "notes": ["Sites are numbered by element in the order of the structure's list, and are given only where an element's atoms differ by 0.05 e or more.", "A Bader charge is not an oxidation state: in a salt it's usually smaller, and in an alloy it also counts how the atoms share the space.", "Our own script averages the atoms' charges, and gives any maximum of the density on a bond between two like atoms of a non-metal or metalloid to those atoms.", "Electrons between the atoms, as in an electride, count as an atom's unless the density has a maximum there."], "structure": {"cell": {"a": 3.742, "b": 11.979, "c": 12.361}, "sites": [["Zr", "4a", 0, 0, 0], ["Zr", "4c", 0, 0.4418, 0.25], ["Zr", "8f", 0, 0.2719, 0.6201], ["As", "4c", 0, 0.1052, 0.25], ["P", "8f", 0, 0.3632, 0.0624]], "relaxed_in": "r²SCAN", "starting_structure": "a calculated one from the Alexandria database"}, "values": {"mean_charges_e": {"Zr": 1.43, "As": -1.78, "P": -1.97}, "charges_of_unlike_sites_e": {"Zr1": 1.57, "Zr2": 1.43, "Zr3": 1.37}, "mean_basin_volumes_Å3": {"Zr": 16.0, "As": 27.9, "P": 23.4}}, "ground_state": {"method": "r²SCAN", "program": "our DFT code", "energy_above_hull_meV_per_atom": 100, "magnetic_order": "none"}, "run_times": {"this_property": ["Our DFT code, r²SCAN single point with Bader charges (14 atoms, 324 k-points): 27 s on 16 vCPUs (Intel Xeon)."]}}